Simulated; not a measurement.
{"formula": "Cu3RhF9", "space_group": "Cc", "property": "effective masses", "method": {"name": "r²SCAN without spin–orbit coupling or phonons, as the bare bands' conductivity masses, averaged over each edge's carriers at 300 K", "program": "The DFT code and BoltzTraP2 26.3.1"}, "notes": ["A carrier's mass is the harmonic mean over directions.", "The distance to the next band is the least at one k-point, among the states within 0.1 eV of the edge.", "The moments are held in their order, which a real crystal may have lost at 300 K. Another order, even of nearly the same energy, can halve or double a heavy mass.", "Values are capped at 50 mₑ. A heavier mass is only rough, and the interpolation's noise can make it far too light.", "Coordinates of k are in the reciprocal axes of the conventional cell.", "The remaining notes are on the crystal's structure and ground state.", "r²SCAN can choose the wrong magnetic order, or give one to a crystal that really has none."], "caution": "Some of these results are doubtful; see the notes after them.", "structure": {"cell": {"a": 16.39, "b": 4.715, "c": 10.679, "beta": 127.7}, "sites": [["Cu", "4a", 0, 0.0124, 0], ["Cu", "4a", 0.1235, 0.3026, 0.3952], ["Cu", "4a", 0.3642, 0.2071, 0.1093], ["Rh", "4a", 0.2475, 0.3033, 0.2603], ["F", "4a", 0.0662, 0.0251, 0.9117], ["F", "4a", 0.124, 0.1125, 0.2197], ["F", "4a", 0.1478, 0.4306, 0.5863], ["F", "4a", 0.2298, 0.5244, 0.4076], ["F", "4a", 0.2626, 0.063, 0.1239], ["F", "4a", 0.3402, -0.0379, 0.9274], ["F", "4a", 0.3663, 0.5015, 0.2961], ["F", "4a", 0.44, 0.5243, 0.5956], ["F", "4a", 0.4776, -0.0096, 0.2677]], "relaxed_in": "r²SCAN", "starting_structure": "a calculated one from the Alexandria database"}, "values": {"electron_mass_mₑ": 39, "electron_masses_by_direction_mₑ": {"along a": 16, "along b": "over 50", "normal to the ab plane": "over 50"}, "electron_density_of_states_mass_mₑ": 18, "effective_density_of_conduction_states_at_300_K_per_cm3": 1.9e+21, "conduction_bottom_at": "zone-boundary point k = (0.5, 0.5, 0)", "distance_to_the_next_conduction_band_of_its_spin_eV": 0.33, "hole_mass_mₑ": "over 50", "hole_masses_by_direction_mₑ": {"at 12° from the normal to the ab plane": "over 50", "along b": "over 50", "at 12° from a": "over 50"}, "hole_density_of_states_mass_mₑ": 27, "effective_density_of_valence_states_at_300_K_per_cm3": 3.5e+21, "valence_top_at": "near k = (0.23, 0.32, −0.31)", "distance_to_the_next_valence_band_of_its_spin_eV": 0.27}, "ground_state": {"method": "r²SCAN", "program": "dft", "energy_above_hull_meV_per_atom": 118, "magnetic_order": "antiferromagnetic"}, "notes_on_the_results": {"notes": ["The conduction band comes within 0.02 eV of its bottom at the zone-boundary point k = (0.5, 0.5, −0.5) too.", "Electrons, whose edge lies at the zone-boundary point k = (0.5, 0.5, 0): 16.3 mₑ along a, 74 along b and 720 normal to the ab plane, with a harmonic mean of 39.4. Their band comes within 0.02 eV of that edge at the zone-boundary point k = (0.5, 0.5, −0.5), where the gap counts as direct. Their density-of-states mass, with all bands and valleys, is 18.1 mₑ. At the edge's own wavevector, the next band of its spin lies 0.45 eV higher. Among the states within 0.1 eV of the edge, that vertical distance falls to about 0.33 eV.", "The valence band comes within 0.02 eV of its top at the zone-boundary point k = (0.5, 0.5, −0.5) too.", "Holes, whose edge lies at a point near k = (0.23, 0.32, −0.31): 53 mₑ at 12° from the normal to the ab plane, 250 along b and 490 at 12° from a, with a harmonic mean of 120. Their band comes within 0.02 eV of that edge at the zone-boundary point k = (0.5, 0.5, −0.5), where the gap counts as direct. Their density-of-states mass, with all bands and valleys, is 26.9 mₑ. At the edge's own wavevector, the next band of its spin lies 0.30 eV lower. Among the states within 0.1 eV of the edge, that vertical distance falls to about 0.27 eV.", "The gap of these bands, 0.60 eV, is well under HSE06's, 3.48, but HSE06 can overstate the gaps of such compounds, so either may be the nearer.", "The remaining notes are on the crystal's structure and ground state.", "The crystal's relaxation moved far from the starting structure.", "Without a U, the gap in r²SCAN of a compound with moments on an open d shell can be several times too narrow."], "on_the_method": {"known_error": "We have no test on magnets or on bands as narrow as its electrons' and holes', whose masses depend strongly on the functional, and whose real carriers often hop as small polarons."}}, "run_times": {"this_property": ["r²SCAN single point with band energies, 5 runs (26 atoms, 144 k-points, spin-polarised): from 45 s (bands at 1 k-point) to 7.0 min (bands at 320 k-points) on 16 vCPUs, summing to 13 min.", "BoltzTraP2, band interpolation and Boltzmann transport (26 atoms, 14 bands, 110 irreducible k-points): 6 s on 4 vCPUs (Intel Xeon).", "Together these used 3.4 vCPU-hours."]}}